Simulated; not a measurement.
{"formula": "Cd5TeSe4", "space_group": "P3m1", "property": "surface energy and band edges", "of": {"face": "(0 1 -1 1)", "terminations": ["Te, with Cd at 0.48 Å, Te at 0.78 Å and Cd at 1.27 Å beneath it as cut", "Se, with Cd at 0.28 Å, Se at 0.73 Å and Cd at 1.01 Å beneath it as cut"]}, "method": {"name": "r²SCAN+rVV10 on a slab", "program": "dft"}, "notes": ["The cut isn't flat, but goes round some atoms.", "The slab's two sides differ, so its energy and stress are their means, and any pair of numbers is in the order of the terminations.", "The slab is bare and stoichiometric. A learned potential (PET-OMat) chose its cut.", "The values leave out spin–orbit coupling.", "The remaining notes are on the crystal's structure and ground state.", "The ground state's band edges weren't searched for again with spin–orbit coupling, so its gap with that may be too wide. The ground state's two gaps alone don't show whether spin–orbit coupling has inverted the bands.", "With spin–orbit coupling a gap in r²SCAN+rVV10 is usually too narrow, unless the bands are inverted, so it needn't be nearer the real one than the gap without."], "caution": "Some of these results are doubtful; see the notes after them.", "structure": {"cell": {"a": 4.374, "c": 35.711}, "sites": [["Cd", "1a", 0, 0, 0], ["Cd", "1a", 0, 0, 0.1949], ["Cd", "1a", 0, 0, 0.3898], ["Cd", "1a", 0, 0, 0.5847], ["Cd", "1a", 0, 0, 0.7922], ["Cd", "1b", "1/3", "2/3", 0.0975], ["Cd", "1b", "1/3", "2/3", 0.2923], ["Cd", "1b", "1/3", "2/3", 0.4872], ["Cd", "1b", "1/3", "2/3", 0.6817], ["Cd", "1b", "1/3", "2/3", 0.8895], ["Te", "1a", 0, 0, 0.7133], ["Te", "1a", 0, 0, 0.921], ["Se", "1a", 0, 0, 0.1207], ["Se", "1a", 0, 0, 0.3155], ["Se", "1a", 0, 0, 0.5104], ["Se", "1b", "1/3", "2/3", 0.0233], ["Se", "1b", "1/3", "2/3", 0.2181], ["Se", "1b", "1/3", "2/3", 0.413], ["Se", "1b", "1/3", "2/3", 0.6078], ["Se", "1b", "1/3", "2/3", 0.8156]], "relaxed_in": "r²SCAN+rVV10", "starting_structure": "a calculated one from the Alexandria database", "slab": {"atoms": 100, "thickness_A": 18.8, "surface_cell": {"a": 4.37, "b": 35.98, "gamma": 93.5}}}, "values": {"mean_surface_energy_J_per_m2": null, "ionisation_energy_eV": null, "electron_affinity_eV": null}, "ground_state": {"method": "r²SCAN+rVV10", "program": "dft", "energy_above_hull_meV_per_atom": 12, "magnetic_order": "none"}, "notes_on_the_results": {"notes": ["As cut, the slab has an electric field inside, from a polar cut or from charge that passes between its sides, and it wasn't relaxed. Another termination of this face needn't have one. Such a field tilts a slab's levels, and makes its energy depend on its thickness. So its figures are unreliable, and none is given as a value.", "The cut breaks 5.1 Cd–Se (2.66 Å) and 1.9 Cd–Te (2.77 to 2.82 Å) bonds per nm², for the two new faces together.", "The remaining notes are on the crystal's structure and ground state.", "In r²SCAN+rVV10, a gap as narrow as this crystal's is often half the real one, or less."], "on_the_method": {"known_error": "None applies, since it gives no value."}}, "run_times": {"this_property": ["The learned potential PET-OMat, first guess at the structure, which DFT may not use (20 atoms): 7 s on 4 vCPUs (Intel Xeon).", "The learned potential PET-OMat, screening and relaxations of candidate slabs, 4 runs (at most 128 atoms): from 46 s (1 face) to 9.7 min (15 faces) on 16 vCPUs, summing to 18 min.", "r²SCAN+rVV10 relaxation in a fixed cell (100 atoms, 3 k-points, cell with vacuum, 4 steps): 8 s on one H100 GPU.", "r²SCAN+rVV10 single point (100 atoms, 4 k-points, cell with vacuum): 8 s on one H100 GPU.", "r²SCAN+rVV10 single point, 2 runs (20 atoms): 69 s (64 k-points) and 2.1 min (63 k-points) on 4 vCPUs.", "r²SCAN+rVV10 single point (20 atoms, 468 k-points): 2.4 min on 16 vCPUs (AMD EPYC).", "r²SCAN+rVV10 relaxation in a fixed cell, 3 runs (cell with vacuum): from 5.0 min (100 atoms, 6 k-points, 6 steps) to 9.7 min (160 atoms, 3 k-points, 5 steps) on 16 vCPUs (Intel Xeon), summing to 20 min.", "r²SCAN+rVV10 single point, 16 runs: from 55 s (20 atoms, 63 k-points) to 11 min (100 atoms, 26 k-points, cell with vacuum) on 16 vCPUs, summing to 66 min.", "r²SCAN+rVV10 single point, 4 runs (200 atoms, cell with vacuum): from 5.3 min (4 k-points) to 18 min (14 k-points) on 32 vCPUs (Intel Xeon), summing to 45 min.", "r²SCAN+rVV10 single point with band energies, 2 runs (cell with vacuum): 12 min (100 atoms, 7 k-points, bands at 15 k-points) and 22 min (160 atoms, 4 k-points, bands at 11 k-points) on 16 vCPUs (Intel Xeon).", "r²SCAN+rVV10 single point with band energies, 2 runs (20 atoms, bands at 1 k-point): 37 s (36 k-points) and 45 s (49 k-points) on 4 vCPUs (Intel Xeon).", "HSE06 single point (20 atoms, 36 k-points): 2.1 min on 16 vCPUs (AMD EPYC).", "HSE06 single point (60 atoms, 4 k-points, cell with vacuum): 14 min on 16 vCPUs (Intel Xeon).", "Together these used 66 vCPU-hours and 16 s of an H100.", "These runs were for 6 cuts of its faces together."]}}